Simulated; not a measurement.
{"formula": "Be2SiO4", "space_group": "R-3", "property": "the electronic and static permittivities, Born charges and optical vibrations at Γ", "method": {"name": "the dielectric response, starting from the crystal as relaxed in revPBE+D3", "program": "our DFT code", "run_in": "revPBE+D3", "as_run": ["Our DFT code calculated the response to a field and the vibrations at Γ by perturbation theory in revPBE+D3, for the relaxed crystal."], "by_quantity": ["birefringence: revPBE+D3, of the electrons alone, at long wavelengths; in size", "refractive index: revPBE+D3, of the electrons alone, at long wavelengths"], "in_general": "Perturbation theory gives the electronic permittivity and, except in most magnets, the Born charges. Where it can't take the ground state's functional, another stands in. Harmonic vibrations give the ions' part. Against measurements, r²SCAN's electronic permittivity was typically 5% off (HSE06's 2%), at worst 31% high or 66% low, and the top frequency 3%. Across 120 crystals, r²SCAN's static permittivity was typically 4% off below 20, and 21% above. Our DFT code gives the electrons' response and force constants. A repeat uses VASP. Our own scripts take slopes where runs give only forces or Berry phases, impose symmetry and sum rules, find the modes, and apply Gonze and Lee's formulas."}, "notes": ["Our DFT code calculated the response to a field and the vibrations at Γ by perturbation theory in revPBE+D3, for the relaxed crystal."], "structure": {"cell": {"a": 12.485, "c": 8.261}, "sites": [["Be", "18f", 0.0163, 0.2104, 0.4157], ["Be", "18f", 0.0181, 0.2122, 0.0843], ["Si", "18f", 0.0165, 0.2119, 0.7499], ["O", "18f", 0.0005, 0.6677, 0.5834], ["O", "18f", 0.0874, 0.2089, 0.584], ["O", "18f", 0.088, 0.2096, 0.2498], ["O", "18f", 0.0885, 0.2101, 0.9159]], "relaxed_in": "revPBE+D3", "starting_structure": "a measured one from the Crystallography Open Database"}, "values": {"electronic_permittivity": 2.86, "static_permittivity": 6.1, "refractive_index": 1.692, "birefringence": 0.016, "lowest_optical_vibration_at_Γ_in_cm⁻¹": 151, "highest_vibration_at_Γ_without_the_longitudinal_shift_in_cm⁻¹": 1011, "highest_vibration_at_Γ_with_the_longitudinal_shift_in_cm⁻¹": 1100}, "notes_on_the_results": {"notes": ["Electronic permittivity ε∞, with the ions held: 2.84 in the plane of a and b and 2.90 along c, with a mean of 2.86. Well below the gap and above the vibrations, the mean gives a refractive index of 1.692, and the birefringence is 0.016, with the higher index for a field along c.", "Born charges in e, as means over directions, with their range over an element's sites: Be +1.92 to +1.93, Si +3.19, O −1.77 to −1.76.", "Static permittivity, with the ions free and the cell held: 6.11 in the plane of a and b and 6.22 along c, with a mean of 6.14. Of the 3.28 that the ions add to the mean, 0.54 comes from the vibration at 697 cm⁻¹ (kinetic energy 55% Be and 44% O), 0.40 from that at 403 cm⁻¹ (80% O and 11% Si) and 0.37 from that at 731 cm⁻¹ (61% Be and 37% O). The lowest vibration that adds 0.1 or more is at 329 cm⁻¹ (94% O), and adds 0.18. The polar vibrations' mean frequency, weighted by what each adds and taken over inverse squares, is 588 cm⁻¹.", "Optical vibrations at Γ, without the longitudinal shift, run from 151 to 1011 cm⁻¹, and number 123. The lowest one's kinetic energy is 72% O and 19% Si, and the highest one's 59% O, 28% Si and 13% Be. With the field that a long polar wave brings, the highest frequency in any direction is 1100 cm⁻¹, and that vibration's kinetic energy is 51% O, 25% Be and 24% Si."]}, "run_times": {"this_calculation": ["Our DFT code, revPBE+D3 DFPT Γ-point phonons, permittivity and Born charges with their ground state (42 atoms, 3×3×3 k-mesh, further k-points of its own for the field's response): 39 s on 16 vCPUs (AMD EPYC)."]}}